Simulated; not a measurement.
{"formula": "Ba3V2O8", "space_group": "R-3m", "property": "relaxed structure and ground state", "method": {"name": "AM05", "program": "VASP 6.6.1", "in_general": "The crystal is relaxed with density functional theory in VASP, a plane-wave PAW code, using AM05, a GGA functional, with spin. DFT starts from a learned potential's guess (PET-MAD or PET-OMat) where that lies near the starting structure, and from the starting structure too where the guess goes far. A few collinear magnetic orders are tried wherever a moment survives, and the relaxation keeps the starting symmetry unless such an order lowers it. All this is at 0 K, for perfectly ordered crystals, without zero-point energy, spin–orbit coupling, a Hubbard U or long-range dispersion forces. VASP gives the energies, forces and stresses, and our own optimiser moves the atoms and the cell, with the stress corrected for the finite cutoff."}, "structure": {"cell": {"a": 5.775, "c": 21.213}, "sites": [["Ba", "3a", 0, 0, 0], ["Ba", "6c", 0, 0, 0.2052], ["V", "6c", 0, 0, 0.4071], ["O", "6c", 0, 0, 0.3272], ["O", "18h", 0.1616, 0.8384, 0.5657]], "relaxed_in": "AM05", "starting_structure": "a measured one from the Crystallography Open Database", "before_relaxation": {"space_group": "R-3m", "cell": {"a": 5.773, "c": 21.339}, "sites": [["Ba", "3a", 0, 0, 0], ["Ba", "6c", 0, 0, 0.2051], ["V", "6c", 0, 0, 0.4073], ["O", "6c", 0, 0, 0.3282], ["O", "18h", 0.1616, 0.8384, 0.5655]]}}, "values": {"volume_Å3_per_atom": 15.71, "density_g_per_cm3": 5.22, "band_gap_eV": 3.78, "least_direct_gap_eV": 3.93, "magnetic_order": "none"}, "measured": ["Measured at an unlisted temperature: a = 5.773 Å and c = 21.339 Å (Solid State Sciences 10, 370, 2008; COD 9017819). The relaxed volume is 0.5% smaller. In the measured cell, the relaxed fractional coordinates put every atom within 0.03 Å of its measured place."], "notes_on_the_results": {"notes": ["Relaxed Ba₃V₂O₈: space group R-3m, 13 atoms in the primitive cell, 15.71 Å³ per atom, 5.22 g/cm³", "Neighbours: Ba1 has 12 O (6 at 2.75 and 6 at 3.34 Å). Ba2 has 10 O (1 at 2.59, 3 at 2.80 and 6 at 2.95 Å). V has 4 O (1 at 1.70 and 3 at 1.72 Å) [VO₄ tetrahedron]. O1 has 1 V at 1.70 Å and 4 Ba (1 at 2.59 and 3 at 3.34 Å). O2 has 1 V at 1.72 Å and 4 Ba (1 at 2.75, 1 at 2.80 and 2 at 2.95 Å). The shortest Ba–V distance is 3.53 Å, Ba–Ba 3.71 Å and V–V 3.94 Å.", "Elemental O couldn't be calculated in AM05, so there is no formation energy.", "Magnetism: no moments survive from a start with parallel spins.", "Band gap (AM05): 3.78 eV, indirect, from the zone-boundary point k = (0, 0, 1.5) to the zone-boundary point k = (0.5, 0, 0.5). The least direct gap is 3.93 eV, at the zone-boundary point k = (0.5, 0, 0.5). Here k is in the reciprocal axes of the conventional cell."]}, "run_times": {"this_calculation": ["VASP, AM05 single point, 2 runs (13 atoms): 70 s (25 k-points, spin-polarised, light settings) and 79 s (108 k-points) on 16 vCPUs.", "The learned potential PET-OMat, finite-difference Hessian to precondition DFT's relaxation (13 atoms): 17 s on 4 vCPUs (AMD EPYC).", "VASP, AM05 relaxation (13 atoms, 25 k-points, 4 steps): 2.2 min on 16 vCPUs (AMD EPYC).", "VASP, AM05 single point with band energies (13 atoms, 4×4×4 k-mesh, bands at 95 k-points): 4.0 min on 16 vCPUs (AMD EPYC).", "Together these used 2.3 vCPU-hours."]}}